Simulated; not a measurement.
{"formula": "CuC2NH2Br", "space_group": "P-1", "property": "effective masses", "method": {"name": "r²SCAN+rVV10 without spin–orbit coupling or phonons, as the bare bands' conductivity masses, averaged over each edge's carriers at 300 K", "program": "The DFT code and BoltzTraP2 26.3.1"}, "notes": ["A carrier's mass is the harmonic mean over directions.", "The distance to the next band is the least at one k-point, among the states within 0.1 eV of the edge.", "Coordinates of k are in the reciprocal axes of the conventional cell.", "The remaining notes are on the crystal's structure and ground state.", "r²SCAN binds monovalent Cu in halides too weakly against divalent Cu and the metal, by 0.3 to 0.5 eV for each Cu atom in our tests against measurement. So it makes the real CuCl, CuBr and CuI unstable, and halides with less Cu too stable.", "r²SCAN+rVV10 puts Cu's and Ag's filled d levels too high, so such a compound's gap is typically 0.6 to 1.1 eV too narrow, and can close."], "caution": "Some of these results are doubtful; see the notes after them.", "structure": {"cell": {"a": 3.772, "b": 6.897, "c": 7.734, "alpha": 109.03, "beta": 99.26, "gamma": 95.76}, "sites": [["Cu", "2i", 0.1986, 0.443, 0.3728], ["C", "2i", 0.1148, 0.8262, 0.0098], ["C", "2i", 0.1887, 0.0068, 0.1643], ["N", "2i", 0.0746, 0.1826, 0.1561], ["H", "2i", 0.2102, 0.6857, 0.0181], ["H", "2i", 0.3403, 0.0117, 0.2976], ["Br", "2i", 0.2698, 0.3325, 0.6508]], "relaxed_in": "r²SCAN+rVV10", "starting_structure": "a measured one from the Crystallography Open Database"}, "values": {"electron_mass_mₑ": 3.1, "electron_masses_by_direction_mₑ": {"at 15° from b": 1.3, "at 11° from a": 6.1, "at 5° from the normal to the ab plane": 32}, "electron_mass_within_layers_mₑ": 5.0, "electron_density_of_states_mass_mₑ": 5.7, "effective_density_of_conduction_states_at_300_K_per_cm3": 3.4e+20, "conduction_bottom_at": "zone-boundary point k = (0.5, −0.5, 0)", "distance_to_the_next_conduction_band_eV": 1.16, "hole_mass_mₑ": 3.6, "hole_masses_by_direction_mₑ": {"at 2° from a": 1.7, "at 12° from [111]": 4.7, "at 8° from [01−1]": 27}, "hole_mass_within_layers_mₑ": 2.5, "hole_density_of_states_mass_mₑ": 6.8, "effective_density_of_valence_states_at_300_K_per_cm3": 4.5e+20, "valence_top_at": "near k = (0.03, 0.23, −0.23)", "distance_to_the_next_valence_band_eV": 0.0}, "ground_state": {"method": "r²SCAN+rVV10", "program": "dft", "energy_above_hull_meV_per_atom": 209, "magnetic_order": "none"}, "notes_on_the_results": {"notes": ["HSE06 puts the valence top at zone-boundary point k = (0, 0, 0.5), so the holes' masses may differ from these.", "The gap of these bands, 1.03 eV, is well under HSE06's with spin–orbit coupling, 2.07, so their edges may be other states than the real ones, or have other shapes."], "on_the_method": {"known_error": "We have no test on bands as narrow as its electrons' and holes', whose masses depend strongly on the functional, and whose real carriers often hop as small polarons."}}, "run_times": {"this_property": ["r²SCAN+rVV10 single point with band energies, 5 runs (14 atoms, 54 k-points): from 7 s (bands at 302 k-points) to 11 s (bands at 272 k-points) on 16 vCPUs (AMD EPYC), summing to 45 s.", "r²SCAN+rVV10 single point with band energies (14 atoms, 54 k-points, bands at 1 k-point): 7 s on 4 vCPUs (AMD EPYC).", "BoltzTraP2, band interpolation and Boltzmann transport (14 atoms, 5 bands, 685 irreducible k-points): 13 s on 4 vCPUs (Intel Xeon).", "Together these used 13 vCPU-minutes."]}}